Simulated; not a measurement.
{"material": "ScCo on 6H-SiC(000-1)", "family": "contacts to silicon carbide", "design": {"semiconductor": "6H-SiC", "face": "(000-1)", "contact": "ScCo"}, "name": "ScCo on 6H-SiC(000-1)", "semiconductor": "6H-SiC", "semiconductor_face": "(000-1)", "contact": "ScCo", "contact_structure": "relaxed from COD 1523971", "contact_space_group": "Pm-3m", "spin": "none, so any magnetic order is left out", "terminating_element": null, "segregated_element": null, "method": "Periodic cells of alternating semiconductor and contact, each with two interfaces and its own orientation of the contact, which takes the strain. The learned potential PET-MAD chose each cell's endings and arrangement. Our DFT code then relaxed all but the semiconductor's middle in r²SCAN (PAW, 480 eV). A barrier joins r²SCAN's Fermi level to the bulk's HSE06 band edges through the electrostatic potential in that middle, with spin–orbit coupling in the valence edge. It is the named face's, and the interface energy is the mean of that face's and the opposite one's. The interface energy is against the bulk semiconductor and the strained contact, whose strain energy is the learned potential's, at the chemical potentials given, which are in the middle of any range that is left free, and against the pure element for any added atoms. That with no reservoir has each cell at the potentials that favour it least, of those that the two crystals allow. A relaxation has settled once its forces are under 0.12 eV/Å and the next step promises under 0.03 eV, or once they are under 0.35 eV/Å and two steps have gained under 0.03 eV.", "check_against_measurements": {"summary": "This method failed its comparison with measurements on such contacts. Against 8 published barriers of cleanly laid or reacted contacts on bare 6H-SiC, it was 0.39 eV off (root mean square), and 0.18 eV too high on average. Seven more, on oxygen-covered 3C-SiC, were 0.71 eV too low. Over all 15, the difference between two contacts was 0.51 eV off, which is worse than the 0.41 eV of predicting none, and had the right sign in only 12 of 23 pairs that differ by 0.2 eV or more. Most compounds, and interface energies, are unchecked. The calculated gaps are 0.11 to 0.14 eV under the measured ones in Hara's thesis (Kyoto University). So these values are this method's, and aren't known to be a real contact's.", "properties": {}}, "notes": ["on this polar face the barrier is rough, as the potential's slope in the semiconductor's middle is followed in a straight line to the face", "every interface is clean and at 0 K; the search lets the outer 3 to 4 Å of each crystal mix, which for a reactive metal can take up most or all of the contact, as that may be only 11 Å thick", "the search is short and can miss the lowest arrangement, and the barriers have no image lowering or band bending", "the k-mesh is shifted to leave out the zone's centre, so states at a band's very edge aren't sampled; a negative barrier means that the Fermi level lies in the band, and its size is rough", "VASP supplied the band edges' small steps from the k-mesh to the true extrema, and the spin–orbit shift", "the search could add or remove outer atoms, so the element that meets the contact needn't be the one that usually ends this face"], "caution": "Some of these results are doubtful; see the notes after them.", "electron_barrier_eV": 1.76, "hole_barrier_eV": 1.15, "hse06_band_gap_eV": 2.91, "interface_energy_J_per_m2": 1.77, "interface_energy_with_no_reservoir_J_per_m2": 2.11, "values_are": "means over the cells", "cells_without_a_result": 0, "barrier_standard_error_eV": 0.19, "barrier_standard_error_is": "from the 0.27 eV by which such a contact's cells usually scatter", "chemical_potentials_against_the_elements_eV": {"Si": -0.36, "C": -0.36, "Sc": -0.32, "Co": -0.32}, "cells": [{"contact_face": "(111)", "contact_strains_percent": [4.0, 4.0], "area_angstrom2": 73.8, "formula": "C72Co32Sc29Si82", "electron_barrier_eV": 1.62, "hole_barrier_eV": 1.29, "interface_energy_J_per_m2": 1.83, "rough_electron_barrier_at_the_opposite_face_eV": 0.76, "k_mesh": [4, 4, 1], "largest_force_eV_per_angstrom": 0.11, "relaxation_settled": true, "thickest_mixed_layer_angstrom": 1.7, "contact_atoms": 61, "contact_atoms_over_3.6_angstrom_from_the_semiconductors": 34, "structure_from_the_learned_potential": {"lattice_angstrom": [[9.23, 0.0, 0.0], [4.615, 7.993, 0.0], [-1.063, 1.508, 35.077]], "species": ["Sc", "Sc", "Sc", "Sc", "Co", "Co", "Co", "Sc", "Sc", "Sc", "Si", "Sc", "Co", "Co", "Co", "Co", "Si", "Si", "Si", "Si", "Si", "Si", "Si", "Si", "Si", "C", "C", "C", "C", "C", "C", "C", "C", "C", "Si", "Si", "Si", "Si", "Si", "Si", "Si", "Si", "Si", "C", "C", "C", "C", "C", "C", "C", "C", "C", "Si", "Si", "Si", "Si", "Si", "Si", "Si", "Si", "Si", "C", "C", "C", "C", "C", "C", "C", "C", "C", "Si", "Si", "Si", "Si", "Si", "Si", "Si", "Si", "Si", "C", "C", "C", "C", "C", "C", "C", "C", "C", "Si", "Si", "Si", "Si", "Si", "Si", "Si", "Si", "Si", "C", "C", "C", "C", "C", "C", "C", "C", "C", "Si", "Si", "Si", "Si", "Si", "Si", "Si", "Si", "Si", "C", "C", "C", "C", "C", "C", "C", "C", "C", "Si", "Si", "Si", "Si", "Si", "Si", "Si", "Si", "Si", "C", "C", "C", "C", "C", "C", "C", "C", "C", "Si", "Si", "Si", "Si", "Si", "Si", "Si", "Si", "Si", "C", "C", "C", "C", "C", "C", "C", "C", "C", "Si", "Si", "Si", "Si", "Sc", "Si", "Si", "Si", "Co", "Co", "Co", "Co", "Co", "Co", "Si", "Si", "Sc", "Sc", "Sc", "Sc", "Co", "Co", "Co", "Sc", "Sc", "Sc", "Sc", "Co", "Co", "Co", "Co", "Sc", "Sc", "Sc", "Sc", "Co", "Co", "Co", "Co", "Sc", "Sc", "Sc", "Sc", "Co", "Co", "Co", "Co", "Sc", "Sc", "Sc", "Sc", "Co", "Co", "Co", "Co"], "cartesian_positions_angstrom": [[1.848, 1.166, -14.6], [9.139, 5.437, -14.562], [4.572, 5.382, -14.282], [6.998, 1.163, -14.29], [4.515, 7.907, -13.612], [7.537, 4.375, -13.137], [9.67, 7.897, -12.948], [7.204, 6.784, -12.743], [9.439, 2.927, -12.71], [11.369, 6.177, -12.607], [3.587, 1.516, -12.708], [5.759, 3.197, -12.465], [3.099, 3.552, -11.856], [4.595, 6.4, -11.758], [7.811, 0.767, -11.763], [1.479, 0.894, -11.772], [7.69, 4.462, -10.68], [9.281, 7.198, -10.621], [10.749, 4.427, -10.408], [4.587, 4.479, -10.368], [6.174, 1.671, -10.33], [6.148, 7.129, -10.262], [9.204, 1.762, -10.254], [3.098, 1.774, -10.289], [12.327, 7.106, -10.229], [7.736, 6.23, -9.913], [6.156, 3.54, -9.899], [9.185, 3.574, -9.839], [10.748, 6.221, -9.827], [3.056, 3.568, -9.733], [4.616, 0.868, -9.715], [4.632, 6.212, -9.658], [1.54, 0.909, -9.667], [7.695, 0.873, -9.629], [7.712, 6.218, -7.95], [6.161, 3.551, -7.936], [9.213, 3.567, -7.907], [10.757, 6.221, -7.896], [4.617, 0.877, -7.846], [3.07, 3.563, -7.851], [4.623, 6.215, -7.808], [1.54, 0.894, -7.806], [7.691, 0.884, -7.786], [9.228, 5.333, -7.286], [6.18, 5.32, -7.287], [4.622, 2.673, -7.271], [7.687, 2.678, -7.261], [7.694, 7.978, -7.252], [12.296, 5.335, -7.25], [10.755, 2.682, -7.252], [10.763, 7.981, -7.231], [4.622, 7.992, -7.207], [0.005, -0.0, -5.323], [1.533, 2.673, -5.347], [3.072, 5.331, -5.346], [3.08, -0.008, -5.35], [4.621, 2.669, -5.359], [6.167, 5.324, -5.366], [6.151, -0.007, -5.338], [7.69, 2.674, -5.352], [9.228, 5.332, -5.366], [7.69, 0.892, -4.722], [9.227, 3.559, -4.727], [10.764, 6.213, -4.721], [1.544, 0.892, -4.722], [3.078, 3.553, -4.728], [4.621, 6.21, -4.728], [4.614, 0.89, -4.727], [6.154, 3.555, -4.726], [7.694, 6.214, -4.726], [7.692, 0.888, -2.831], [9.23, 3.553, -2.831], [10.768, 6.217, -2.831], [1.538, 0.888, -2.831], [3.077, 3.553, -2.831], [4.615, 6.217, -2.831], [4.615, 0.888, -2.831], [6.153, 3.553, -2.831], [7.692, 6.217, -2.831], [6.153, 1.776, -2.204], [7.692, 4.441, -2.204], [9.23, 7.105, -2.204], [9.23, 1.776, -2.204], [10.768, 4.441, -2.204], [12.307, 7.105, -2.204], [3.077, 1.776, -2.204], [4.615, 4.441, -2.204], [6.153, 7.105, -2.204], [6.153, 1.776, -0.317], [7.692, 4.441, -0.317], [9.23, 7.105, -0.317], [9.23, 1.776, -0.317], [10.768, 4.441, -0.317], [12.307, 7.105, -0.317], [3.077, 1.776, -0.317], [4.615, 4.441, -0.317], [6.153, 7.105, -0.317], [0.0, 0.0, 0.307], [1.538, 2.664, 0.307], [3.077, 5.329, 0.307], [3.077, 0.0, 0.307], [4.615, 2.664, 0.307], [6.153, 5.329, 0.307], [6.153, 0.0, 0.307], [7.692, 2.664, 0.307], [9.23, 5.329, 0.307], [0.0, 0.0, 2.2], [1.538, 2.664, 2.2], [3.077, 5.329, 2.2], [3.077, 0.0, 2.2], [4.615, 2.664, 2.2], [6.153, 5.329, 2.2], [6.153, 0.0, 2.2], [7.692, 2.664, 2.2], [9.23, 5.329, 2.2], [6.153, 1.776, 2.831], [7.692, 4.441, 2.831], [9.23, 7.105, 2.831], [9.23, 1.776, 2.831], [10.768, 4.441, 2.831], [12.307, 7.105, 2.831], [3.077, 1.776, 2.831], [4.615, 4.441, 2.831], [6.153, 7.105, 2.831], [6.161, 1.769, 4.712], [7.696, 4.446, 4.719], [9.224, 7.096, 4.724], [9.226, 1.783, 4.732], [10.771, 4.448, 4.719], [12.3, 7.099, 4.727], [3.075, 1.772, 4.71], [4.618, 4.429, 4.712], [6.151, 7.107, 4.726], [7.694, 0.872, 5.365], [9.243, 3.572, 5.362], [10.757, 6.218, 5.381], [1.535, 0.897, 5.35], [3.068, 3.544, 5.326], [4.612, 6.208, 5.339], [4.618, 0.877, 5.327], [6.166, 3.548, 5.31], [7.684, 6.216, 5.375], [4.616, 0.88, 7.204], [4.611, 6.184, 7.216], [6.208, 3.521, 7.19], [3.039, 3.52, 7.209], [1.544, 0.933, 7.24], [7.689, 0.897, 7.268], [9.236, 3.593, 7.265], [10.743, 6.223, 7.291], [7.658, 6.226, 7.285], [4.642, 2.658, 7.716], [12.294, 5.302, 7.81], [7.718, 2.663, 7.821], [3.074, 0.031, 7.841], [6.127, 5.277, 7.852], [4.649, 7.972, 7.857], [6.136, 0.015, 7.906], [10.758, 2.675, 7.971], [9.192, 5.38, 7.976], [4.564, 2.895, 9.533], [3.101, 4.974, 9.652], [2.951, 0.264, 9.722], [4.955, 7.704, 9.702], [8.804, 2.361, 9.7], [5.888, 4.952, 9.732], [6.046, 0.007, 9.821], [9.014, 5.664, 9.92], [2.28, 2.64, 9.982], [7.011, 6.453, 10.906], [4.241, 1.45, 11.086], [11.188, 6.186, 11.109], [4.472, 6.139, 11.122], [7.872, 0.266, 11.137], [10.322, 4.099, 11.171], [6.377, 1.967, 11.321], [3.645, 3.925, 12.131], [7.728, 4.272, 12.138], [1.223, 0.504, 12.116], [9.352, 7.433, 12.228], [10.149, 2.87, 13.02], [12.526, 6.788, 13.058], [5.632, 2.808, 13.214], [7.817, 1.39, 13.73], [5.568, 5.634, 13.806], [10.482, 5.258, 13.885], [3.396, 1.555, 14.041], [7.936, 4.071, 14.686], [5.61, 0.061, 14.745], [3.423, 4.117, 14.79], [0.995, 0.199, 14.708], [12.551, 6.822, 15.642], [10.198, 2.728, 15.601], [8.011, 6.716, 15.419], [5.698, 2.852, 15.692], [5.673, 5.481, 16.458], [3.343, 1.474, 16.531], [10.275, 5.417, 16.497], [7.943, 1.452, 16.371], [5.568, 0.099, 17.288], [7.997, 4.166, 17.305], [1.118, 0.065, 17.266], [3.34, 4.137, 17.395], [12.58, 6.723, 18.228], [10.281, 2.785, 18.089], [7.994, 6.785, 18.078], [5.637, 2.808, 18.226], [3.384, 1.576, 19.165], [5.676, 5.409, 19.125], [7.924, 1.363, 18.847], [10.356, 5.471, 19.146], [5.762, 0.139, 19.91], [7.995, 4.206, 19.843], [1.045, 0.071, 19.778], [3.361, 3.99, 20.355]]}, "structure_relaxed_in_r2scan": {"lattice_angstrom": [[9.23, 0.0, 0.0], [4.615, 7.993, 0.0], [-1.076, 1.537, 35.063]], "species": ["Sc", "Sc", "Sc", "Sc", "Co", "Co", "Co", "Sc", "Sc", "Sc", "Si", "Sc", "Co", "Co", "Co", "Co", "Si", "Si", "Si", "Si", "Si", "Si", "Si", "Si", "Si", "C", "C", "C", "C", "C", "C", "C", "C", "C", "Si", "Si", "Si", "Si", "Si", "Si", "Si", "Si", "Si", "C", "C", "C", "C", "C", "C", "C", "C", "C", "Si", "Si", "Si", "Si", "Si", "Si", "Si", "Si", "Si", "C", "C", "C", "C", "C", "C", "C", "C", "C", "Si", "Si", "Si", "Si", "Si", "Si", "Si", "Si", "Si", "C", "C", "C", "C", "C", "C", "C", "C", "C", "Si", "Si", "Si", "Si", "Si", "Si", "Si", "Si", "Si", "C", "C", "C", "C", "C", "C", "C", "C", "C", "Si", "Si", "Si", "Si", "Si", "Si", "Si", "Si", "Si", "C", "C", "C", "C", "C", "C", "C", "C", "C", "Si", "Si", "Si", "Si", "Si", "Si", "Si", "Si", "Si", "C", "C", "C", "C", "C", "C", "C", "C", "C", "Si", "Si", "Si", "Si", "Si", "Si", "Si", "Si", "Si", "C", "C", "C", "C", "C", "C", "C", "C", "C", "Si", "Si", "Si", "Si", "Sc", "Si", "Si", "Si", "Co", "Co", "Co", "Co", "Co", "Co", "Si", "Si", "Sc", "Sc", "Sc", "Sc", "Co", "Co", "Co", "Sc", "Sc", "Sc", "Sc", "Co", "Co", "Co", "Co", "Sc", "Sc", "Sc", "Sc", "Co", "Co", "Co", "Co", "Sc", "Sc", "Sc", "Sc", "Co", "Co", "Co", "Co", "Sc", "Sc", "Sc", "Sc", "Co", "Co", "Co", "Co"], "cartesian_positions_angstrom": [[1.858, 1.136, -14.597], [9.151, 5.4, -14.571], [4.577, 5.386, -14.296], [6.986, 1.178, -14.267], [4.511, 7.885, -13.639], [7.476, 4.343, -13.282], [9.662, 7.89, -12.956], [7.257, 6.765, -12.734], [9.418, 2.903, -12.726], [11.415, 6.218, -12.624], [3.618, 1.523, -12.735], [5.753, 3.258, -12.448], [3.026, 3.474, -11.836], [4.615, 6.405, -11.769], [7.785, 0.774, -11.77], [1.521, 0.921, -11.773], [7.679, 4.456, -10.65], [9.297, 7.197, -10.614], [10.744, 4.428, -10.405], [4.557, 4.497, -10.385], [6.175, 1.678, -10.363], [6.155, 7.134, -10.274], [9.207, 1.763, -10.266], [3.1, 1.776, -10.294], [12.329, 7.11, -10.239], [7.744, 6.23, -9.898], [6.14, 3.55, -9.9], [9.184, 3.577, -9.82], [10.751, 6.218, -9.808], [3.053, 3.573, -9.722], [4.623, 0.877, -9.72], [4.636, 6.222, -9.66], [1.546, 0.913, -9.662], [7.692, 0.881, -9.636], [7.715, 6.22, -7.95], [6.151, 3.552, -7.943], [9.212, 3.566, -7.904], [10.76, 6.217, -7.896], [4.617, 0.878, -7.855], [3.069, 3.559, -7.856], [4.625, 6.216, -7.818], [1.541, 0.895, -7.814], [7.689, 0.884, -7.798], [9.228, 5.332, -7.272], [6.179, 5.321, -7.281], [4.619, 2.67, -7.265], [7.681, 2.678, -7.258], [7.694, 7.98, -7.245], [12.3, 5.333, -7.243], [10.754, 2.68, -7.244], [10.764, 7.982, -7.227], [4.62, 7.993, -7.206], [0.003, -0.0, -5.329], [1.532, 2.673, -5.349], [3.071, 5.33, -5.348], [3.08, -0.009, -5.351], [4.62, 2.669, -5.361], [6.168, 5.323, -5.368], [6.148, -0.007, -5.342], [7.687, 2.675, -5.356], [9.228, 5.331, -5.365], [7.689, 0.892, -4.72], [9.226, 3.558, -4.723], [10.765, 6.214, -4.718], [1.544, 0.892, -4.719], [3.078, 3.552, -4.724], [4.621, 6.21, -4.725], [4.614, 0.891, -4.723], [6.153, 3.555, -4.723], [7.694, 6.214, -4.722], [7.692, 0.888, -2.831], [9.23, 3.553, -2.831], [10.768, 6.217, -2.831], [1.538, 0.888, -2.831], [3.077, 3.553, -2.831], [4.615, 6.217, -2.831], [4.615, 0.888, -2.831], [6.153, 3.553, -2.831], [7.692, 6.217, -2.831], [6.153, 1.776, -2.204], [7.692, 4.441, -2.204], [9.23, 7.105, -2.204], [9.23, 1.776, -2.204], [10.768, 4.441, -2.204], [12.307, 7.105, -2.204], [3.077, 1.776, -2.204], [4.615, 4.441, -2.204], [6.153, 7.105, -2.204], [6.153, 1.776, -0.317], [7.692, 4.441, -0.317], [9.23, 7.105, -0.317], [9.23, 1.776, -0.317], [10.768, 4.441, -0.317], [12.307, 7.105, -0.317], [3.077, 1.776, -0.317], [4.615, 4.441, -0.317], [6.153, 7.105, -0.317], [0.0, 0.0, 0.307], [1.538, 2.664, 0.307], [3.077, 5.329, 0.307], [3.077, 0.0, 0.307], [4.615, 2.664, 0.307], [6.153, 5.329, 0.307], [6.153, 0.0, 0.307], [7.692, 2.664, 0.307], [9.23, 5.329, 0.307], [0.0, 0.0, 2.2], [1.538, 2.664, 2.2], [3.077, 5.329, 2.2], [3.077, 0.0, 2.2], [4.615, 2.664, 2.2], [6.153, 5.329, 2.2], [6.153, 0.0, 2.2], [7.692, 2.664, 2.2], [9.23, 5.329, 2.2], [6.153, 1.776, 2.831], [7.692, 4.441, 2.831], [9.23, 7.105, 2.831], [9.23, 1.776, 2.831], [10.768, 4.441, 2.831], [12.307, 7.105, 2.831], [3.077, 1.776, 2.831], [4.615, 4.441, 2.831], [6.153, 7.105, 2.831], [6.161, 1.77, 4.719], [7.696, 4.448, 4.721], [9.225, 7.102, 4.73], [9.227, 1.784, 4.734], [10.771, 4.447, 4.722], [12.3, 7.1, 4.731], [3.076, 1.775, 4.716], [4.618, 4.431, 4.717], [6.152, 7.107, 4.729], [7.695, 0.872, 5.362], [9.242, 3.573, 5.353], [10.758, 6.218, 5.377], [1.534, 0.896, 5.343], [3.07, 3.548, 5.325], [4.611, 6.211, 5.336], [4.618, 0.883, 5.333], [6.167, 3.55, 5.307], [7.686, 6.22, 5.371], [4.614, 0.892, 7.219], [4.611, 6.185, 7.216], [6.208, 3.527, 7.187], [3.036, 3.527, 7.217], [1.546, 0.932, 7.238], [7.69, 0.901, 7.273], [9.233, 3.592, 7.262], [10.74, 6.226, 7.294], [7.666, 6.231, 7.285], [4.639, 2.675, 7.73], [12.294, 5.309, 7.82], [7.717, 2.667, 7.814], [3.07, 0.038, 7.846], [6.132, 5.287, 7.834], [4.652, 7.969, 7.872], [6.137, 0.019, 7.907], [10.756, 2.676, 7.941], [9.193, 5.372, 7.971], [4.614, 2.925, 9.559], [3.091, 4.996, 9.664], [2.932, 0.305, 9.716], [4.937, 7.662, 9.715], [8.827, 2.322, 9.694], [5.919, 4.973, 9.711], [6.069, 0.005, 9.81], [8.995, 5.634, 9.924], [2.296, 2.665, 9.945], [7.016, 6.473, 10.878], [4.258, 1.444, 11.062], [11.141, 6.167, 11.092], [4.505, 6.11, 11.148], [7.869, 0.215, 11.15], [10.291, 4.06, 11.172], [6.405, 1.906, 11.346], [3.588, 3.902, 12.158], [7.697, 4.248, 12.134], [1.232, 0.523, 12.114], [9.359, 7.435, 12.202], [10.188, 2.861, 13.049], [12.532, 6.761, 13.056], [5.622, 2.79, 13.196], [7.84, 1.393, 13.742], [5.566, 5.613, 13.83], [10.461, 5.264, 13.886], [3.402, 1.546, 14.052], [7.926, 4.055, 14.682], [5.64, 0.086, 14.757], [3.405, 4.108, 14.8], [0.983, 0.213, 14.718], [12.559, 6.804, 15.634], [10.214, 2.744, 15.599], [8.006, 6.731, 15.41], [5.695, 2.848, 15.688], [5.651, 5.47, 16.455], [3.342, 1.459, 16.538], [10.271, 5.426, 16.496], [7.956, 1.447, 16.359], [5.58, 0.088, 17.283], [7.997, 4.173, 17.289], [1.113, 0.08, 17.275], [3.337, 4.123, 17.404], [12.577, 6.751, 18.206], [10.275, 2.782, 18.083], [7.983, 6.783, 18.066], [5.656, 2.811, 18.22], [3.39, 1.556, 19.164], [5.668, 5.418, 19.099], [7.917, 1.39, 18.827], [10.352, 5.473, 19.15], [5.771, 0.179, 19.893], [7.964, 4.184, 19.823], [1.034, 0.065, 19.799], [3.345, 3.961, 20.293]]}}, {"contact_face": "(111)", "contact_strains_percent": [5.9, 5.9], "area_angstrom2": 57.4, "formula": "C52Co22Sc20Si54", "electron_barrier_eV": 1.91, "hole_barrier_eV": 1.0, "interface_energy_J_per_m2": 1.72, "rough_electron_barrier_at_the_opposite_face_eV": 0.55, "k_mesh": [4, 4, 1], "largest_force_eV_per_angstrom": 0.116, "relaxation_settled": true, "thickest_mixed_layer_angstrom": 0.4, "contact_atoms": 42, "contact_atoms_over_3.6_angstrom_from_the_semiconductors": 20, "structure_from_the_learned_potential": {"lattice_angstrom": [[6.153, 5.329, 0.0], [-7.692, 2.664, 0.0], [6.778, 1.197, 31.048]], "species": ["Sc", "Sc", "Sc", "Co", "Co", "Co", "Sc", "Sc", "Sc", "C", "Co", "C", "C", "Co", "Co", "Co", "Si", "Si", "Si", "Si", "C", "Si", "Si", "Si", "C", "C", "C", "C", "C", "C", "Si", "Si", "Si", "Si", "Si", "Si", "Si", "C", "C", "C", "C", "C", "C", "C", "Si", "Si", "Si", "Si", "Si", "Si", "Si", "C", "C", "C", "C", "C", "C", "C", "Si", "Si", "Si", "Si", "Si", "Si", "Si", "C", "C", "C", "C", "C", "C", "C", "Si", "Si", "Si", "Si", "Si", "Si", "Si", "C", "C", "C", "C", "C", "C", "C", "Si", "Si", "Si", "Si", "Si", "Si", "Si", "C", "C", "C", "C", "C", "C", "C", "Si", "Si", "Si", "Si", "Si", "Si", "Si", "C", "C", "C", "C", "C", "C", "C", "Si", "Si", "Si", "Si", "Si", "Sc", "Sc", "Co", "Co", "Co", "Co", "Sc", "Sc", "Sc", "Co", "Co", "Sc", "Sc", "Sc", "Co", "Co", "Co", "Sc", "Sc", "Sc", "Co", "Co", "Co", "Sc", "Sc", "Sc", "Co", "Co", "Co"], "cartesian_positions_angstrom": [[-6.446, 3.271, -12.346], [2.701, 5.107, -12.161], [-1.656, 3.939, -11.925], [-1.496, 1.199, -11.456], [0.204, 6.192, -11.333], [-4.182, 4.816, -11.188], [-2.409, 6.546, -10.546], [-4.111, 2.47, -10.323], [1.197, 3.187, -10.366], [1.287, 5.603, -9.872], [0.596, 0.765, -10.013], [-2.534, 4.132, -9.765], [-1.256, 0.709, -9.725], [-1.274, 2.579, -9.46], [3.194, 5.144, -9.474], [-0.587, 5.07, -9.362], [-6.181, 3.553, -7.999], [-2.997, 3.686, -7.947], [1.507, 6.163, -7.975], [3.113, 3.555, -7.891], [-4.581, 2.676, -7.445], [-1.499, 0.865, -7.799], [-0.0, 3.519, -7.787], [-1.568, 6.249, -7.768], [1.57, 2.664, -7.284], [3.066, 5.351, -7.266], [0.004, 5.327, -7.238], [-1.558, 2.662, -7.236], [-7.672, 2.676, -7.166], [-3.096, 5.365, -7.163], [-4.603, 2.666, -5.433], [-3.09, 5.339, -5.304], [-1.544, 2.663, -5.338], [-0.007, 5.324, -5.336], [0.015, 0.003, -5.305], [1.553, 2.663, -5.359], [3.07, 5.33, -5.36], [-6.127, 3.554, -4.742], [3.066, 3.567, -4.713], [-3.084, 3.547, -4.738], [-1.536, 6.212, -4.704], [-1.543, 0.888, -4.722], [0.002, 3.545, -4.732], [1.535, 6.226, -4.76], [-6.153, 3.553, -2.831], [3.077, 3.553, -2.831], [-3.077, 3.553, -2.831], [-1.538, 6.217, -2.831], [-1.538, 0.888, -2.831], [0.0, 3.553, -2.831], [1.538, 6.217, -2.831], [0.0, 1.776, -2.204], [1.538, 4.441, -2.204], [-4.615, 4.441, -2.204], [4.615, 4.441, -2.204], [-3.077, 1.776, -2.204], [-1.538, 4.441, -2.204], [0.0, 7.105, -2.204], [0.0, 1.776, -0.317], [1.538, 4.441, -0.317], [-4.615, 4.441, -0.317], [4.615, 4.441, -0.317], [-3.077, 1.776, -0.317], [-1.538, 4.441, -0.317], [0.0, 7.105, -0.317], [-4.615, 2.664, 0.307], [-3.077, 5.329, 0.307], [-1.538, 2.664, 0.307], [0.0, 5.329, 0.307], [0.0, 0.0, 0.307], [1.538, 2.664, 0.307], [3.077, 5.329, 0.307], [-4.615, 2.664, 2.2], [-3.077, 5.329, 2.2], [-1.538, 2.664, 2.2], [0.0, 5.329, 2.2], [0.0, 0.0, 2.2], [1.538, 2.664, 2.2], [3.077, 5.329, 2.2], [0.0, 1.776, 2.831], [1.538, 4.441, 2.831], [-4.615, 4.441, 2.831], [4.615, 4.441, 2.831], [-3.077, 1.776, 2.831], [-1.538, 4.441, 2.831], [0.0, 7.105, 2.831], [0.0, 1.78, 4.716], [1.531, 4.434, 4.717], [-4.608, 4.435, 4.718], [4.621, 4.444, 4.725], [-3.076, 1.783, 4.732], [-1.541, 4.439, 4.74], [-0.007, 7.091, 4.714], [-6.149, 3.539, 5.315], [3.081, 3.55, 5.328], [-3.082, 3.56, 5.394], [-1.545, 6.215, 5.377], [-1.531, 0.895, 5.348], [-0.002, 3.547, 5.357], [1.534, 6.212, 5.326], [-6.141, 3.523, 7.182], [3.078, 3.556, 7.2], [1.501, 6.188, 7.21], [-1.527, 0.931, 7.244], [-0.031, 3.552, 7.272], [-1.515, 6.202, 7.299], [-3.071, 3.552, 7.321], [3.079, 5.338, 7.771], [1.554, 2.628, 7.772], [0.018, 0.012, 7.849], [-4.634, 2.626, 7.861], [0.01, 5.308, 7.881], [-1.544, 2.67, 7.927], [-3.104, 5.375, 7.93], [1.557, 2.384, 9.614], [3.022, 5.441, 9.625], [0.168, 0.227, 9.719], [-4.678, 2.365, 9.764], [-3.35, 5.643, 9.833], [0.214, 5.118, 10.132], [-1.803, 2.547, 10.207], [2.456, 3.802, 10.958], [4.7, 5.096, 11.104], [-4.256, 4.027, 11.137], [-0.163, 7.244, 11.338], [0.799, 1.72, 12.063], [2.384, 6.347, 12.104], [-2.159, 5.409, 12.243], [-1.709, 2.67, 12.839], [3.113, 3.533, 13.082], [4.943, 5.363, 13.842], [0.505, 4.358, 13.66], [-4.251, 3.619, 13.791], [-2.206, 5.285, 14.666], [0.889, 1.841, 14.614], [2.478, 6.185, 14.655], [-1.653, 2.691, 15.434], [-0.081, 7.045, 15.34], [2.909, 3.559, 15.565], [5.046, 5.301, 16.387], [0.376, 4.486, 16.183], [-4.264, 3.496, 16.32], [-2.199, 5.335, 17.084], [0.831, 1.696, 17.162], [2.533, 6.249, 17.251], [-1.684, 2.676, 17.992], [-0.069, 7.085, 17.992], [2.95, 3.551, 18.119]]}, "structure_relaxed_in_r2scan": {"lattice_angstrom": [[6.153, 5.329, 0.0], [-7.692, 2.664, 0.0], [6.81, 1.2, 30.995]], "species": ["Sc", "Sc", "Sc", "Co", "Co", "Co", "Sc", "Sc", "Sc", "C", "Co", "C", "C", "Co", "Co", "Co", "Si", "Si", "Si", "Si", "C", "Si", "Si", "Si", "C", "C", "C", "C", "C", "C", "Si", "Si", "Si", "Si", "Si", "Si", "Si", "C", "C", "C", "C", "C", "C", "C", "Si", "Si", "Si", "Si", "Si", "Si", "Si", "C", "C", "C", "C", "C", "C", "C", "Si", "Si", "Si", "Si", "Si", "Si", "Si", "C", "C", "C", "C", "C", "C", "C", "Si", "Si", "Si", "Si", "Si", "Si", "Si", "C", "C", "C", "C", "C", "C", "C", "Si", "Si", "Si", "Si", "Si", "Si", "Si", "C", "C", "C", "C", "C", "C", "C", "Si", "Si", "Si", "Si", "Si", "Si", "Si", "C", "C", "C", "C", "C", "C", "C", "Si", "Si", "Si", "Si", "Si", "Sc", "Sc", "Co", "Co", "Co", "Co", "Sc", "Sc", "Sc", "Co", "Co", "Sc", "Sc", "Sc", "Co", "Co", "Co", "Sc", "Sc", "Sc", "Co", "Co", "Co", "Sc", "Sc", "Sc", "Co", "Co", "Co"], "cartesian_positions_angstrom": [[-6.467, 3.246, -12.353], [2.688, 5.122, -12.157], [-1.672, 3.902, -11.933], [-1.424, 1.192, -11.48], [0.212, 6.181, -11.333], [-4.164, 4.782, -11.165], [-2.401, 6.53, -10.586], [-4.177, 2.46, -10.264], [1.198, 3.172, -10.365], [1.293, 5.575, -9.851], [0.582, 0.712, -9.982], [-2.529, 4.093, -9.767], [-1.279, 0.682, -9.743], [-1.278, 2.555, -9.52], [3.195, 5.1, -9.56], [-0.63, 5.034, -9.421], [-6.163, 3.562, -7.988], [-2.987, 3.686, -7.952], [1.518, 6.142, -7.966], [3.123, 3.572, -7.898], [-4.569, 2.671, -7.443], [-1.504, 0.854, -7.826], [-0.006, 3.515, -7.794], [-1.546, 6.253, -7.798], [1.578, 2.671, -7.289], [3.074, 5.349, -7.239], [0.002, 5.321, -7.232], [-1.552, 2.655, -7.232], [-7.669, 2.676, -7.181], [-3.079, 5.375, -7.18], [-4.6, 2.662, -5.432], [-3.084, 5.343, -5.319], [-1.544, 2.658, -5.339], [-0.009, 5.321, -5.339], [0.012, 0.003, -5.319], [1.554, 2.667, -5.364], [3.073, 5.332, -5.349], [-6.129, 3.554, -4.746], [3.07, 3.563, -4.712], [-3.082, 3.55, -4.739], [-1.535, 6.216, -4.703], [-1.54, 0.887, -4.714], [0.002, 3.544, -4.728], [1.534, 6.224, -4.75], [-6.153, 3.553, -2.831], [3.077, 3.553, -2.831], [-3.077, 3.553, -2.831], [-1.538, 6.217, -2.831], [-1.538, 0.888, -2.831], [0.0, 3.553, -2.831], [1.538, 6.217, -2.831], [0.0, 1.776, -2.204], [1.538, 4.441, -2.204], [-4.615, 4.441, -2.204], [4.615, 4.441, -2.204], [-3.077, 1.776, -2.204], [-1.538, 4.441, -2.204], [0.0, 7.105, -2.204], [0.0, 1.776, -0.317], [1.538, 4.441, -0.317], [-4.615, 4.441, -0.317], [4.615, 4.441, -0.317], [-3.077, 1.776, -0.317], [-1.538, 4.441, -0.317], [0.0, 7.105, -0.317], [-4.615, 2.664, 0.307], [-3.077, 5.329, 0.307], [-1.538, 2.664, 0.307], [0.0, 5.329, 0.307], [0.0, 0.0, 0.307], [1.538, 2.664, 0.307], [3.077, 5.329, 0.307], [-4.615, 2.664, 2.2], [-3.077, 5.329, 2.2], [-1.538, 2.664, 2.2], [0.0, 5.329, 2.2], [0.0, 0.0, 2.2], [1.538, 2.664, 2.2], [3.077, 5.329, 2.2], [0.0, 1.776, 2.831], [1.538, 4.441, 2.831], [-4.615, 4.441, 2.831], [4.615, 4.441, 2.831], [-3.077, 1.776, 2.831], [-1.538, 4.441, 2.831], [0.0, 7.105, 2.831], [0.001, 1.782, 4.718], [1.532, 4.438, 4.719], [-4.607, 4.437, 4.72], [4.621, 4.446, 4.727], [-3.077, 1.785, 4.735], [-1.54, 4.441, 4.744], [-0.007, 7.093, 4.716], [-6.148, 3.54, 5.31], [3.08, 3.552, 5.323], [-3.083, 3.562, 5.391], [-1.546, 6.218, 5.375], [-1.53, 0.896, 5.345], [0.001, 3.548, 5.354], [1.534, 6.215, 5.325], [-6.141, 3.527, 7.175], [3.078, 3.562, 7.196], [1.5, 6.194, 7.211], [-1.53, 0.936, 7.243], [-0.032, 3.552, 7.273], [-1.517, 6.208, 7.303], [-3.071, 3.555, 7.329], [3.076, 5.343, 7.773], [1.556, 2.626, 7.775], [0.022, 0.022, 7.85], [-4.64, 2.629, 7.866], [0.006, 5.312, 7.876], [-1.543, 2.674, 7.924], [-3.108, 5.38, 7.936], [1.593, 2.407, 9.608], [3.051, 5.419, 9.624], [0.149, 0.233, 9.714], [-4.684, 2.382, 9.763], [-3.393, 5.653, 9.819], [0.253, 5.132, 10.12], [-1.804, 2.53, 10.207], [2.44, 3.814, 10.974], [4.724, 5.048, 11.1], [-4.217, 4.008, 11.138], [-0.176, 7.27, 11.34], [0.815, 1.751, 12.024], [2.402, 6.358, 12.065], [-2.192, 5.38, 12.25], [-1.733, 2.682, 12.833], [3.104, 3.509, 13.087], [4.943, 5.374, 13.788], [0.511, 4.378, 13.611], [-4.276, 3.605, 13.779], [-2.227, 5.283, 14.635], [0.905, 1.862, 14.585], [2.492, 6.175, 14.636], [-1.648, 2.678, 15.395], [-0.092, 7.046, 15.293], [2.909, 3.574, 15.554], [5.031, 5.309, 16.339], [0.386, 4.497, 16.133], [-4.266, 3.49, 16.285], [-2.191, 5.319, 17.026], [0.837, 1.68, 17.116], [2.538, 6.251, 17.229], [-1.661, 2.664, 17.927], [-0.084, 7.067, 17.907], [2.959, 3.562, 18.095]]}}], "notes_on_the_results": {"notes": ["in 1 of its 2 cells the two crystals have mixed, so the interface isn't abrupt: the barrier there is that of the mixed layer found, and not of the contact's own crystal and face, and the interface energy includes the heat of that reaction, as far as this thin cell and short search let it go", "the search could add or remove atoms at the chemical potentials given, as if from a reservoir, and the interface energy includes what that gained; had the two crystals been their only source, with pure elements left over, the same cells would give 2.11 J/m², or less if those elements reacted in turn"]}, "run_times": ["structure search with the learned potential PET-MAD, 2 runs (148 to 215 atoms): 771 to 898 s each on 16 vCPUs (AMD EPYC).", "r²SCAN relaxation in our DFT code, 2 runs (148 to 215 atoms): 108 to 180 s each on 16 vCPUs (Intel Xeon).", "r²SCAN single point in our DFT code (215 atoms): 3,276 s on 16 vCPUs (Intel Xeon).", "r²SCAN single point in our DFT code (148 atoms): 137 s on 16 vCPUs (Intel Xeon)."]}